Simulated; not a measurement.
{"formula": "BaAuCmSe3", "space_group": "Cmcm", "property": "refractive index and optical absorption", "method": {"name": "r²SCAN+rVV10 by independent particles, moved to HSE06's gap, without excitons, local fields, phonons or spin–orbit coupling", "program": "dft", "known_error": "We have no test on magnets, and in our tests on 54 other crystals with direct gaps over 1.2 eV, it missed the refractive index measured below the gap by 3% on average."}, "notes": ["The onsets share the error of HSE06's gap. We have no test on such magnets, and in our tests on four magnetic dioxides of actinides HSE06 missed the measured gap by 0.3 eV on average.", "The remaining notes are on the crystal's structure and ground state.", "Nearly all the compounds of Cm from which the hull is built are copies of like elements' compounds, so a missing competing phase is likelier than usual.", "The gap in r²SCAN+rVV10 is typically 20 to 30% too narrow, by our tests.", "r²SCAN+rVV10 can choose the wrong magnetic order, or give one to a crystal that really has none."], "caution": "Some of these results are doubtful; see the notes after them.", "values": {"refractive_index_at_long_wavelengths": 2.74, "electronic_permittivity": 7.5, "refractive_index_at_589_nm": 3.05, "refractive_index_at_589_nm_by_polarisation": {"along a": 3.1, "along b": 2.96, "along c": 3.08}, "birefringence_at_long_wavelengths": 0.072, "birefringence_at_589_nm": 0.138, "abbe_number": null, "onset_of_direct_absorption_at_1_per_μm_eV": 2.3, "onset_above_band_gap_eV": 0.27, "onset_of_direct_absorption_at_10_per_μm_eV": 2.94, "direct_absorption_at_589_nm_per_μm": 0, "efficiency_of_an_ideal_solar_cell_0.5_μm_thick_by_direct_absorption_percent": 14.8}, "structure": {"cell": {"a": 4.255, "b": 14.132, "c": 10.777}, "sites": [["Ba", "4c", 0, 0.2486, 0.25], ["Au", "4c", 0, 0.5353, 0.25], ["Cm", "4a", 0, 0, 0], ["Se", "4c", 0, 0.9203, 0.25], ["Se", "8f", 0, 0.3597, 0.5525]], "relaxed_in": "r²SCAN+rVV10", "starting_structure": "a guess, made by putting other elements into another crystal's structure, with its cell estimated from like compounds, by learned potentials and a fit to DFT's volumes"}, "ground_state": {"method": "r²SCAN+rVV10", "program": "dft", "energy_above_hull_meV_per_atom": 0, "magnetic_order": "antiferromagnetic"}, "notes_on_the_results": {"notes": ["Every transition is moved up by 0.47 eV, which makes the least direct gap 2.18 eV, as in HSE06. The band gap in HSE06 is 2.03 eV, and without phonons nothing is absorbed between the two.", "The transition across r²SCAN+rVV10's least direct gap is allowed: its Kane energy 2|p|²/m is 1.93 eV, as a mean over polarisations (5.8 along a, 0.00 along b and 0.00 along c). Another strong transition lies only 0.11 eV higher, and isn't counted.", "Some polarisation reaches 1 per μm at 2.21 eV, and at 2.47 eV all of them do, a spread of 0.26 eV. By axis, it is first reached at 2.21 eV along a, 2.47 eV along b and 2.32 eV along c.", "Up to 9 eV, the mean ε₂, smoothed by 0.1 eV, has a peak of 11 at 4.4 eV.", "The mean index rises by 0.2949 from 656 to 486 nm, for an Abbe number of 7.0, which doesn't count, since the crystal absorbs at or near those wavelengths.", "Sunlight (AM1.5G) offers 13.9 mA/cm² above the band gap of 2.03 eV, of which a film 500 nm thick on a mirror, with no reflection at its front, absorbs 9.4 by direct transitions. With only the radiative loss of a perfect absorber with that gap, a film's efficiency would be 14.8%.", "In a magnet one shift for all transitions is crude, and those within an ion's own shell, which colour many such crystals, are missing. If p, d or f levels of Au and Cm form a band edge, spin–orbit coupling mixes them, which can shrink the spread between polarisations. r²SCAN+rVV10 misplaces the f levels of Cm, so the transitions from or to them are unreliable.", "Spin–orbit coupling, which is left out, narrows the band gap by an estimated 0.09 eV, and may move the onsets by as much. The absorption at 589 nm could then be much stronger."]}, "run_times": {"this_property": ["HSE06 single point with band energies (24 atoms, 12 k-points, bands at 7 k-points, spin-polarised): 21 min on 32 vCPUs (Intel Xeon).", "PBEsol+U single point (24 atoms, 4 k-points, spin-polarised): 37 s on 4 vCPUs (Intel Xeon).", "HSE06 single point (24 atoms, 12 k-points, spin-polarised): 5.7 min on 32 vCPUs (Intel Xeon).", "r²SCAN+rVV10 single point with independent-particle optics, 2 runs (24 atoms, 72 k-points, spin-polarised): 3.1 min (1 k-point for the optics, 111 empty bands) and 66 min (184 empty bands, k·p interpolation between the k-points) on 16 vCPUs (Intel Xeon).", "Together these used 33 vCPU-hours."]}}